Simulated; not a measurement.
{"formula": "Sr2Co(CO3)F5", "space_group": "P2_1/c", "property": "relaxed structure and formation energy", "method": {"name": "r²SCAN+U (U = 2.3 eV on Co)", "program": "dft", "known_error": "On oxides and halides with a U in our tests, it missed measured formation enthalpies by 0.03 eV per atom and volumes by 1% on average. Its competing phases and elements may have used any of our builds. Put on one zero, their energies agreed within 0.13 meV per atom in nine of ten, but about one magnetic run in fifty ended in another state."}, "notes": ["A learned potential took the relaxation's first steps, and DFT finished it. No distortion of lower symmetry was looked for, except any that an order of spins or orbitals brings, so the crystal may be unstable against one.", "The hull is built from a list of measured and predicted phases of these elements, in the same method. Most of those were relaxed by a learned potential and then loosely by DFT, which in a few left the potential's cell as it was.", "The energies of the metals with a U, and of O₂, F₂ and Cl₂, each have a shift that is fitted to measured formation enthalpies.", "In our tests on fluorides of Cr and Co, the method favoured the metal's higher valence by about 0.2 eV per metal atom, which bears on the energy above the hull.", "A label such as Sr1 counts that element's sites, in the structure's order.", "Our list of phases has no other structure of this formula, so none was compared.", "The relaxed crystal is itself among the listed phases, one from the Materials Project.", "In a compound of low-spin Fe, Co or Ni without moments, the gap in r²SCAN+U can be too wide as well as too narrow."], "structure": {"cell": {"a": 5.471, "b": 8.708, "c": 13.425, "beta": 105.57}, "sites": [["Sr", "4e", 0.1917, 0.1089, 0.4028], ["Sr", "4e", 0.1916, 0.6387, 0.4118], ["Co", "4e", 0.2983, 0.6308, 0.6667], ["C", "4e", 0.3312, 0.126, 0.6426], ["O", "4e", 0.0957, 0.1211, 0.5908], ["O", "4e", 0.3788, 0.1319, 0.7422], ["O", "4e", 0.5037, 0.1251, 0.5945], ["F", "4e", 0.0197, 0.1298, 0.9332], ["F", "4e", 0.1773, 0.0294, 0.228], ["F", "4e", 0.1676, 0.7208, 0.2349], ["F", "4e", 0.3868, 0.7158, 0.0873], ["F", "4e", 0.4094, 0.009, 0.0853]], "relaxed_in": "r²SCAN+U (U = 2.3 eV on Co)", "before_relaxation": {"source": "a calculated one from the Alexandria database", "space_group": "P2_1/c", "cell": {"a": 5.57, "b": 8.925, "c": 13.786, "beta": 105.04}, "sites": [["Sr", "4e", 0.1913, 0.1113, 0.4021], ["Sr", "4e", 0.1917, 0.6382, 0.4162], ["Co", "4e", 0.3111, 0.6279, 0.6739], ["C", "4e", 0.3185, 0.1236, 0.6363], ["O", "4e", 0.087, 0.1194, 0.5843], ["O", "4e", 0.361, 0.1307, 0.7339], ["O", "4e", 0.4945, 0.1213, 0.5912], ["F", "4e", 0.0267, 0.1298, 0.9326], ["F", "4e", 0.1763, 0.0393, 0.2273], ["F", "4e", 0.1766, 0.7151, 0.2363], ["F", "4e", 0.3956, 0.7197, 0.0855], ["F", "4e", 0.4173, 0.0125, 0.0865]]}}, "values": {"formation_energy_eV_per_atom": -2.886, "energy_above_hull_meV_per_atom": 37, "band_gap_eV": 3.14, "gap_is_direct": false, "least_direct_gap_eV": 3.15, "density_g_per_cm3": 4.2, "volume_Å3_per_atom": 12.84, "magnetic_order": "none", "dimensions_of_bonding": 3, "is_polar": false, "nearest_neighbours_Å": {"C–O": 1.28, "Co–F": 1.83, "Sr–F": 2.43}, "neighbours": {"Sr1": "4 F at 2.43 to 2.54 Å and 4 O at 2.56 to 2.71 Å [1 more F at 3.34 Å]", "Sr2": "7 F at 2.45 to 2.65 Å and 2 O at 2.61 and 2.66 Å", "Co": "5 F at 1.83 to 1.89 Å and 1 O at 1.86 Å [CoF₅O octahedron, angles 86 to 96°]", "C": "3 O (1 at 1.28 and 2 at 1.29 Å)", "O1 and O3": "1 C at 1.28 to 1.29 Å and 3 Sr at 2.56 to 2.71 Å", "O2": "1 C at 1.29 Å and 1 Co at 1.86 Å (C–O–Co 125°)", "F1": "1 Co at 1.89 Å and 3 Sr (1 at 2.54, 1 at 2.57 and 1 at 2.64 Å)", "F2, F3, F4 and F5": "1 Co at 1.83 to 1.85 Å and 2 Sr at 2.43 to 2.65 Å"}, "shortest_distances_of_other_pairs_Å": {"Sr–Co": 3.31}, "lowest_mixture_of_other_formulas": [{"formula": "SrF2", "space_group": "Fm-3m", "share_of_atoms": 0.5, "formation_energy_eV_per_atom": -4.254, "structure_is_from": "the Materials Project"}, {"formula": "CoCO3", "space_group": "R-3c", "share_of_atoms": 0.208, "formation_energy_eV_per_atom": -1.523, "structure_is_from": "the Materials Project"}, {"formula": "CO2", "space_group": "Pa-3", "share_of_atoms": 0.125, "formation_energy_eV_per_atom": -1.463, "structure_is_from": "the Materials Project"}, {"formula": "CoF2", "space_group": "P4_2/mnm", "share_of_atoms": 0.125, "formation_energy_eV_per_atom": -2.363, "structure_is_from": "the Materials Project"}, {"formula": "O2", "share_of_atoms": 0.042}], "energy_above_that_mixture_meV_per_atom": 37}, "notes_on_the_results": {"notes": ["Through its 4 O and 4 F, Sr1 shares edges with 6 Sr, 1 Co and 1 C, and corners with 1 Sr, 2 Co and 2 C. Through its 2 O and 7 F, Sr2 shares a face with 1 Co, edges with 6 Sr and 1 Co, and corners with 1 Sr, 2 Co and 2 C. Through its 1 O and 5 F, Co shares a face with 1 Sr, edges with 2 Sr, and corners with 4 Sr and 1 C. Through its 3 O, C shares an edge with 1 Sr, and corners with 4 Sr and 1 Co.", "The formation energy is relative to fcc Sr (ferromagnetic in r²SCAN, unlike the real metal; the moments lower that metal by about 8 meV per Sr atom), Co's fitted energy, graphite, O₂'s fitted energy and F₂'s fitted energy.", "This is the lowest state found from six collinear starts. With the two compared states relaxed and with the full k-points, this state lies 18.3 meV per Co below parallel spins. Of the final runs with clear moments, the lowest is antiferromagnetic, with moments of up to 3.1 μB, and lies 16.0 meV per Co above the ground state.", "Occupations of the d shells' natural orbitals, out of 1 for each spin, with U = 2.3 eV on Co: Co, 1.00 × 3, 0.30, 0.26 in both spins.", "A run that starts from free atoms' orbitals, with high parallel spins, ends instead in another insulating state with moments of 3.1 μB. That lies 29 meV per atom above the lowest state that a search of the orbitals finds, with both on a starting guess that a learned potential had relaxed and DFT hadn't.", "The band gap is indirect, from Γ to a point near k = (0.46, 0.04, −0.39). The least direct gap lies at Γ. Here k is in the reciprocal axes of the conventional cell."]}, "run_times": {"relaxation_and_ground_state": ["The learned potential PET-OMat, first guess at the structure, which DFT may not use (48 atoms): 11 s on 4 vCPUs (Intel Xeon).", "r²SCAN+U single point, 13 runs: from 20 s (48 atoms, 16 k-points, spin-polarised) to 2.1 min (48 atoms, 72 k-points, spin-polarised) on 16 vCPUs, summing to 8.8 min.", "r²SCAN+U single point (48 atoms, 12 k-points, light settings): 17 s on 4 vCPUs (AMD EPYC).", "r²SCAN+U search for the lowest filling of the orbitals, 2 runs (48 atoms, 4 k-points, spin-polarised, light settings): 20 to 29 min each on 4 vCPUs (Intel Xeon).", "r²SCAN+U relaxation, 3 runs (48 atoms, 16 k-points): from 20 s (5 steps) to 61 s (spin-polarised, 8 steps) on 16 vCPUs (AMD EPYC), summing to 2.1 min.", "r²SCAN+U single point with band energies, 3 runs (48 atoms, 72 k-points): from 30 s (bands at 10 k-points) to 40 s (bands at 54 k-points) on 16 vCPUs (AMD EPYC), summing to 1.8 min.", "Together these used 6.7 vCPU-hours."]}}